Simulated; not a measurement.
{"formula": "CaRuRhAs2", "space_group": "I-4m2", "property": "relaxed structure and formation energy", "method": {"name": "r²SCAN", "program": "dft", "known_error": "On compounds other than oxides and halides in our tests, it missed measured formation enthalpies by 0.06 eV per atom and volumes by 1.6% on average. Its competing phases and elements may have used one too. Put on one zero, their energies agreed within 0.13 meV per atom in nine of ten, but about one magnetic run in fifty ended in another state."}, "notes": ["A learned potential took the relaxation's first steps, and DFT finished it. No distortion of lower symmetry was looked for, except any that an order of spins or orbitals brings, so the crystal may be unstable against one.", "The hull is built from a list of measured and predicted phases of these elements, in the same method. Most of those were relaxed by a learned potential and then loosely by DFT, which in a few left the potential's cell as it was.", "In our tests the cohesive energies of 22 transition metals missed by 0.4 eV per atom on average, and a compound carries its elements' errors in proportion.", "The states at the Fermi level are averaged over about 0.1 eV.", "Our list of phases has no other structure of this formula, so none was compared."], "values": {"formation_energy_eV_per_atom": -0.805, "energy_above_hull_meV_per_atom": 4, "cohesive_energy_eV_per_atom": 4.72, "band_gap_eV": 0.0, "states_at_fermi_level_per_eV_per_atom": 0.38, "unenhanced_sommerfeld_coefficient_mJ_per_K2_per_mol_of_atoms": 0.89, "density_g_per_cm3": 7.06, "volume_Å3_per_atom": 18.52, "magnetic_order": "none", "dimensions_of_bonding": 3, "is_polar": false, "nearest_neighbours_Å": {"Rh–As": 2.42, "Ru–As": 2.42, "Ca–As": 3.24}, "neighbours": {"Ca": "8 As at 3.24 Å [distorted CaAs₈ cube]", "Ru": "4 As at 2.42 Å and 4 Rh at 2.88 Å [RuAs₄ tetrahedron, angles 107 to 115°]", "Rh": "4 As at 2.42 Å and 4 Ru at 2.88 Å [RhAs₄ tetrahedron, angles 107 to 115°]", "As": "2 Ru at 2.42 Å, 2 Rh at 2.42 Å and 4 Ca at 3.24 Å"}, "shortest_distances_of_other_pairs_Å": {"Ca–Ru": 3.45, "Ca–Rh": 3.45}, "lowest_mixture_of_other_formulas": [{"formula": "CaRu2As2", "space_group": "I4/mmm", "share_of_atoms": 0.456, "formation_energy_eV_per_atom": -0.736, "structure_is_from": "the Materials Project"}, {"formula": "Ca5Rh19As12", "space_group": "P-62m", "share_of_atoms": 0.379, "formation_energy_eV_per_atom": -0.804, "structure_is_by_analogy": true}, {"formula": "CaAs", "space_group": "P-62m", "share_of_atoms": 0.112, "formation_energy_eV_per_atom": -1.288, "structure_is_from": "the Materials Project"}, {"formula": "RuAs2", "space_group": "Pnnm", "share_of_atoms": 0.053, "formation_energy_eV_per_atom": -0.451, "structure_is_from": "the Materials Project"}], "energy_above_that_mixture_meV_per_atom": 4}, "structure": {"cell": {"a": 4.08, "c": 11.127}, "sites": [["Ca", "2a", 0, 0, 0], ["Ru", "2c", 0, 0.5, 0.25], ["Rh", "2d", 0, 0.5, 0.75], ["As", "4e", 0, 0, 0.3678]], "relaxed_in": "r²SCAN", "before_relaxation": {"source": "a calculated one from the Alexandria database", "space_group": "I-4m2", "cell": {"a": 4.133, "c": 10.935}, "sites": [["Ca", "2a", 0, 0, 0], ["Ru", "2c", 0, 0.5, 0.25], ["Rh", "2d", 0, 0.5, 0.75], ["As", "4e", 0, 0, 0.3709]]}}, "notes_on_the_results": {"notes": ["Through its 8 As, Ca shares faces with 4 Ca, edges with 4 Ca, 4 Ru and 4 Rh, and corners with 8 Ru and 8 Rh. Through its 4 As, Ru shares edges with 4 Ca and 4 Rh, and corners with 8 Ca and 4 Ru (Ru–As–Ru 115°). Through its 4 As, Rh shares edges with 4 Ca and 4 Ru, and corners with 8 Ca and 4 Rh (Rh–As–Rh 115°).", "The formation energy is relative to fcc Ca, hcp Ru, fcc Rh and black As (not its usual form).", "No lower state came from starting with parallel or opposed spins."]}, "run_times": {"relaxation_and_ground_state": ["The learned potential PET-MAD, first guess at the structure, which DFT may not use (5 atoms): 17 s on 4 vCPUs (AMD EPYC).", "r²SCAN single point, 10 runs: from 7 s (5 atoms, 392 k-points, light settings) to 32 s (10 atoms, 200 k-points, spin-polarised, light settings) on 4 vCPUs, summing to 2.5 min.", "r²SCAN single point (10 atoms, 288 k-points, spin-polarised, light settings): 30 s on 16 vCPUs (AMD EPYC).", "r²SCAN relaxation (5 atoms, 400 k-points, 6 steps): 18 s on 4 vCPUs (AMD EPYC).", "r²SCAN single point with band energies (5 atoms, 512 k-points, bands at 187 k-points): 22 s on 4 vCPUs (AMD EPYC).", "Together these used 22 vCPU-minutes."]}}